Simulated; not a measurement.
{"formula": "Na4LiOsO6", "space_group": "C2/m", "property": "relaxed structure and formation energy", "method": {"name": "r²SCAN", "program": "dft", "known_error": "On oxides and halides in our tests, it missed measured formation enthalpies by 0.07 eV per atom and volumes by 1% on average. Its competing phases and elements may have used any of our builds. Put on one zero, their energies agreed within 0.13 meV per atom in nine of ten, but about one magnetic run in fifty ended in another state."}, "notes": ["A learned potential took the relaxation's first steps, and DFT finished it. No distortion of lower symmetry was looked for, except any that an order of spins or orbitals brings, so the crystal may be unstable against one.", "The values with spin–orbit coupling rest on a further run, with no atom moved and the spins started along c. All the others leave it out.", "The hull is built from a list of measured and predicted phases of these elements, in the same method. Most of those were relaxed by a learned potential and then loosely by DFT, which in a few left the potential's cell as it was.", "In our tests the cohesive energies of 22 transition metals missed by 0.4 eV per atom on average, and a compound carries its elements' errors in proportion.", "A label such as Na1 counts that element's sites, in the structure's order.", "The formation energy is relative to bcc Na, bcc Li, hcp Os and O₂ molecules.", "Our list of phases has no other structure of this formula, so none was compared.", "Its gap is called direct or indirect in the zone of the magnetic cell, which is twice as large as the crystal's primitive cell and folds its bands.", "The magnetic orders were compared without spin–orbit coupling, which is strong on Os, and can change which is lowest.", "r²SCAN can choose the wrong magnetic order, or give one to a crystal that really has none."], "caution": "Some of these results are doubtful; see the notes after them.", "structure": {"cell": {"a": 5.603, "b": 9.629, "c": 5.528, "beta": 114.81}, "sites": [["Na", "4g", 0, 0.3201, 0], ["Na", "4h", 0, 0.1689, 0.5], ["Li", "2a", 0, 0, 0], ["Os", "2d", 0, 0.5, 0.5], ["O", "4i", 0.3072, 0, 0.6993], ["O", "8j", 0.2318, 0.362, 0.7339]], "relaxed_in": "r²SCAN", "before_relaxation": {"source": "a calculated one, made by putting other elements into a structure from the Materials Project or the Crystallography Open Database and relaxing it with the learned potential PET-OMat", "space_group": "C2/m", "cell": {"a": 5.672, "b": 9.848, "c": 5.604, "beta": 115.19}, "sites": [["Na", "4g", 0, 0.3215, 0], ["Na", "4h", 0, 0.1698, 0.5], ["Li", "2a", 0, 0, 0], ["Os", "2d", 0, 0.5, 0.5], ["O", "4i", 0.3051, 0, 0.6979], ["O", "8j", 0.2316, 0.363, 0.7349]]}}, "values": {"formation_energy_eV_per_atom": -1.659, "energy_above_hull_meV_per_atom": 7, "cohesive_energy_eV_per_atom": 4.25, "band_gap_eV": 0.37, "gap_is_direct": false, "least_direct_gap_eV": 0.41, "density_g_per_cm3": 4.72, "volume_Å3_per_atom": 11.28, "magnetic_order": "antiferromagnetic", "kind_of_order_is_decided_in_this_method": true, "net_moment_μB_per_formula_unit": 0.0, "formation_energy_with_spin_orbit_eV_per_atom": -1.662, "band_gap_with_spin_orbit_eV": 0.36, "dimensions_of_bonding": 3, "is_polar": false, "nearest_neighbours_Å": {"Os–O": 1.84, "Li–O": 2.08, "Na–O": 2.29}, "neighbours": {"Na1": "6 O (2 at 2.33 and 4 at 2.37 Å) [NaO₆ octahedron, angles 69 to 98°]", "Na2": "6 O (2 at 2.29, 2 at 2.33 and 2 at 2.38 Å) [NaO₆ octahedron, angles 70 to 100°]", "Li": "4 O at 2.08 Å [LiO₄ square, angles 79 to 101°]", "Os": "6 O (2 at 1.84 and 4 at 1.93 Å) [OsO₆ octahedron]", "O1": "1 Os at 1.84 Å and 4 Na (2 at 2.29 and 2 at 2.33 Å)", "O2": "1 Os at 1.93 Å, 1 Li at 2.08 Å and 4 Na (1 at 2.33, 2 at 2.37 and 1 at 2.38 Å)"}, "shortest_distances_of_other_pairs_Å": {"Li–Os": 3.0, "Na–Na": 3.0, "Na–Li": 3.08, "Na–Os": 3.19}, "lowest_mixture_of_other_formulas": [{"formula": "Na5OsO6", "space_group": "C2/m", "share_of_atoms": 0.8, "formation_energy_eV_per_atom": -1.619, "structure_is_from": "the Materials Project"}, {"formula": "Li5OsO6", "space_group": "C2/m", "share_of_atoms": 0.2, "formation_energy_eV_per_atom": -1.854, "structure_is_from": "the Materials Project"}], "energy_above_that_mixture_meV_per_atom": 7}, "notes_on_the_results": {"notes": ["Through its 6 O, Na1 shares edges with 7 Na, 1 Li and 2 Os, and corners with 4 Na (Na–O–Na 155 to 162°), 2 Li and 2 Os. Through its 6 O, Na2 shares edges with 7 Na and 3 Os, and corners with 4 Na (Na–O–Na 155 to 162°) and 4 Li. Through its 4 O, Li shares edges with 2 Na and 2 Os, and corners with 12 Na. Through its 6 O, Os shares edges with 10 Na and 2 Li, and corners with 4 Na.", "Without a U, the gap in r²SCAN of a compound with moments on an open d shell can be several times too narrow."]}, "run_times": {"relaxation_and_ground_state": ["The learned potential PET-MAD, first guess at the structure, which DFT may not use (12 atoms): 12 s on 4 vCPUs (AMD EPYC).", "r²SCAN single point, 6 runs (12 atoms): from 9 s (120 k-points, light settings) to 14 s (160 k-points, spin-polarised, light settings) on 4 vCPUs, summing to 68 s.", "r²SCAN single point, 10 runs (spin-polarised): from 5 s (24 atoms, 80 k-points, light settings) to 12 s (24 atoms, 90 k-points, light settings) on 16 vCPUs, summing to 86 s.", "r²SCAN relaxation (12 atoms, 120 k-points, spin-polarised, 6 steps): 6 s on 16 vCPUs (AMD EPYC).", "r²SCAN single point with band energies, 4 runs (24 atoms, spin-polarised): from 5 s (48 k-points, bands at 15 k-points) to 19 s (150 k-points, bands at 164 k-points) on 16 vCPUs (AMD EPYC), summing to 49 s.", "r²SCAN+SOC single point with band energies (24 atoms, 48 k-points, bands at 15 k-points): 26 s on 16 vCPUs (Intel Xeon).", "Together these used 50 vCPU-minutes."]}}